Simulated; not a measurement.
{"formula": "TlAuPSe2S", "space_group": "C2/m", "property": "effective masses", "method": {"name": "r²SCAN+rVV10 without spin–orbit coupling or phonons, as the bare bands' conductivity masses, averaged over each edge's carriers at 300 K", "program": "The DFT code and BoltzTraP2 26.3.1", "known_error": "In our tests against HSE06 with spin–orbit coupling, r²SCAN's mean masses were 8% off for the electrons of 12 semiconductors and 13% off for the holes of nine, which were mostly too light."}, "notes": ["A carrier's mass is the harmonic mean over directions.", "The distance to the next band is the least at one k-point, among the states within 0.1 eV of the edge.", "Spin–orbit coupling on its heavy atoms can change the masses markedly.", "Coordinates of k are in the reciprocal axes of the conventional cell.", "The remaining notes are on the crystal's structure and ground state.", "The gap in r²SCAN+rVV10 is typically 20 to 30% too narrow, by our tests."], "values": {"electron_mass_mₑ": 0.32, "electron_masses_by_direction_mₑ": {"along b": 0.21, "at 11° from the normal to the ab plane": 0.4, "at 11° from a": 0.5}, "electron_density_of_states_mass_mₑ": 0.59, "effective_density_of_conduction_states_at_300_K_per_cm3": 1.1e+19, "conduction_bottom_at": "near k = (0.34, 0, −0.49)", "distance_to_the_next_conduction_band_eV": 0.31, "hole_mass_mₑ": 0.86, "hole_masses_by_direction_mₑ": {"along b": 0.5, "at 18° from [101]": 0.78, "at 6° from [10−1]": 5.5}, "hole_density_of_states_mass_mₑ": 1.4, "effective_density_of_valence_states_at_300_K_per_cm3": 4e+19, "valence_top_at": "zone-boundary point k = (1, 0, −0.5)", "distance_to_the_next_valence_band_eV": 0.48}, "structure": {"cell": {"a": 12.059, "b": 7.128, "c": 8.331, "beta": 121.92}, "sites": [["Tl", "4i", 0.2181, 0, 0.7811], ["Au", "4g", 0, 0.2623, 0], ["P", "4i", 0.4645, 0, 0.3448], ["Se", "8j", 0.0614, 0.2421, 0.3275], ["S", "4i", 0.2704, 0, 0.1909]], "relaxed_in": "r²SCAN+rVV10", "starting_structure": "a calculated one from the Open Quantum Materials Database"}, "ground_state": {"method": "r²SCAN+rVV10", "program": "dft", "energy_above_hull_meV_per_atom": 3, "magnetic_order": "none"}, "run_times": {"this_property": ["r²SCAN+rVV10 single point with band energies, 6 runs (12 atoms, 36 k-points): from 7 s (bands at 48 k-points) to 22 s (bands at 255 k-points) on 16 vCPUs (AMD EPYC), summing to 98 s.", "r²SCAN+rVV10 single point with band energies (12 atoms, 36 k-points, bands at 1 k-point): 8 s on 4 vCPUs (AMD EPYC).", "BoltzTraP2, band interpolation and Boltzmann transport (12 atoms, 4 bands, 751 irreducible k-points): 20 s on 4 vCPUs (Intel Xeon).", "Together these used 28 vCPU-minutes."]}}